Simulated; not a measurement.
{"material": "Au(001) on Mg₂SiO₄(100) (olivine structure)", "family": "metal films on oxides and halides", "design": {"metal": "Au(001)", "substrate": "Mg2SiO4(100)"}, "interface": "Au(001) on Mg₂SiO₄(100) (olivine structure)", "metal_structure": "fcc", "model": "A clean film on a clean face, at 0 K. It is strained to a common cell with at least six of its atoms to a layer, and never to a smaller one or a multiple of that, even where the two lattices match, so it usually meets the face at many different sites. The work of adhesion is the work to part them, or twice the metal's surface energy if that is less. The contact angle follows from it by the Young–Dupré equation.", "method": "r²SCAN+rVV10 with PAW at 450 eV, in the DFT code. The learned potential PET-MAD searched for the face's reconstruction and the film's placing, and DFT relaxed the lowest that it found, with the ceramic's lower half held and the film's outer layers rigid. There is no dipole correction. Each material's crystal and surface energy, and an insulator's band edges, were calculated once beforehand, and aren't among this design's timed runs.", "check_against_measurements": {"summary": "The work of adhesion was compared with published wetting, mostly read at second hand (Harding 1970, Ogino 1973, Li 1992, Gladkikh 2015, and others). Nearly all is of liquid drops, whose works were divided by 0.78, the median ratio of the liquids' measured tensions to the calculated surface energies. On 46 pairs, changes were 0.73 J/m² off, against 0.84 for predicting none, but changes of substrate alone were no better than predicting none, and Fe, Co and Ni on silica came out about 1 J/m² too low. So the least change is supported only for a change of metal. A single contact angle, fitted to all pairs, does better, at 0.60. Pairs that reacted in the laboratory were left out, though some are allowed here, such as Ti on MgO. The angle was not scored, and the height and the barrier are unchecked. Three pairs that were found later, on Y₂O₃ and BaTiO₃, were missed by 0.4 to 0.6 J/m², and leave those figures nearly as they are. Only 16 of the listed crystals were compared, so the rest are unchecked, as are films of Sb, Bi and compounds.", "properties": {"work of adhesion": {"bar": "missed, with an error in a change of 0.73 J/m² where at most 0.45 was allowed, and 73% of signs right where 80% were needed", "least_change_taken_as_resolved": "0.8 J/m²"}}, "failed": {"a work of adhesion's change between two substrates": "an error in a change of 0.68 J/m², against a bar of 0.45 and 0.60 for predicting no change"}}, "work_of_adhesion_J_per_m2": 0.88, "work_to_part_J_per_m2": 0.88, "work_to_part_before_sides_relax_J_per_m2": 0.98, "work_to_part_by_PET_MAD_J_per_m2": 0.53, "given_back_as_sides_relax_J_per_m2": {"film": 0.01, "ceramic": 0.08}, "contact_angle_degrees": 111, "metal_surface_energy_J_per_m2": 1.39, "ceramic_surface_energy_mean_of_both_faces_J_per_m2": 1.37, "first_layer_above_highest_ceramic_atom_angstrom": 2.13, "first_layer_to_nearest_ceramic_atom": {"Au–Mg": {"least_angstrom": 2.75, "mean_angstrom": 2.96, "film_atoms": 10, "film_atoms_near_the_least": 8, "near_means_within_angstrom": 0.35}, "Au–O": {"least_angstrom": 2.48, "mean_angstrom": 2.88, "film_atoms": 10, "film_atoms_near_the_least": 6, "near_means_within_angstrom": 0.35}, "Au–Si": {"least_angstrom": 3.58, "mean_angstrom": 3.77, "film_atoms": 10, "film_atoms_near_the_least": 8, "near_means_within_angstrom": 0.35}}, "in_the_top_angstrom_of_a_cell_of_the_bare_face": "1 Mg, 2 O and 1 Si", "area_angstrom2": 84.7, "film_principal_strains": [0.0271, -0.0184], "angle_as_laid_between_film_shortest_in_plane_bond_and_face_shortest_repeat_degrees": 0.0, "k_mesh": [4, 2, 1], "electron_barrier_with_HSE06_edges_eV": 4.15, "ceramic_HSE06_gap_on_its_mesh_eV": 6.75, "barrier_range_over_the_middle_atoms_eV": 0.27, "barrier_definition": "The bulk's HSE06 conduction edge, lined up on the electrostatic potential at the slab's middle atoms, less the slab's r²SCAN+rVV10 Fermi level. The range is the span of those atoms' line-ups. That span is between single sites of a thin, relaxed slab, and isn't the mean's error. In 173 test designs the innermost atoms alone moved the mean by at most about 0.25 eV.", "bulk_HSE06_and_r2SCAN_edges_seconds_on_16_CPUs": 66, "crystals": ["Mg₂SiO₄ is indexed in Pnma, with a = 10.146 Å, b = 5.956 Å, c = 4.743 Å, as DFT relaxed it. It started from the Crystallography Open Database's entry 9014297, which PET-MAD relaxed first."], "structure_relaxed_by_PET_MAD": {"cell_angstrom": [[-5.956, 0.0, 0.0], [0.0, -14.23, 0.0], [0.0, 0.0, 28.462]], "elements": ["Mg", "Mg", "Mg", "O", "O", "O", "O", "O", "O", "Si", "Si", "Si", "O", "O", "O", "O", "O", "O", "Mg", "Mg", "Mg", "Mg", "Mg", "Mg", "O", "O", "O", "O", "O", "O", "Si", "Si", "Si", "O", "O", "O", "O", "O", "O", "Mg", "Mg", "Mg", "Mg", "Mg", "Mg", "O", "O", "O", "O", "O", "O", "Si", "Si", "Si", "O", "O", "O", "O", "O", "O", "Mg", "Mg", "Mg", "Mg", "Mg", "Mg", "O", "O", "O", "O", "O", "O", "Si", "Si", "Si", "O", "O", "O", "O", "O", "O", "Mg", "Mg", "Mg", "Au", "Au", "Au", "Au", "Au", "Au", "Au", "Au", "Au", "Au", "Au", "Au", "Au", "Au", "Au", "Au", "Au", "Au", "Au", "Au", "Au", "Au", "Au", "Au", "Au", "Au", "Au", "Au", "Au", "Au", "Au", "Au", "Au", "Au", "Au", "Au", "Au", "Au", "Au", "Au"], "positions_angstrom": [[-1.492, -6.914, 5.5], [-1.492, -2.17, 5.5], [-1.492, -11.657, 5.5], [-3.137, -6.077, 5.678], [-3.137, -1.334, 5.678], [-3.137, -10.82, 5.678], [-5.801, -6.078, 5.678], [-5.801, -1.334, 5.678], [-5.801, -10.821, 5.678], [-4.469, -6.73, 6.356], [-4.469, -1.987, 6.356], [-4.469, -11.473, 6.356], [-4.469, -8.321, 6.511], [-4.469, -3.578, 6.511], [-4.469, -13.064, 6.511], [-1.491, -8.232, 6.859], [-1.491, -3.488, 6.859], [-1.491, -12.975, 6.859], [-5.908, -9.463, 7.341], [-5.908, -4.72, 7.341], [-5.908, -14.206, 7.341], [-3.03, -9.463, 7.342], [-3.03, -4.72, 7.342], [-3.03, -14.206, 7.342], [-4.469, -6.024, 7.875], [-4.469, -1.28, 7.875], [-4.469, -10.767, 7.875], [-1.491, -5.875, 8.245], [-1.491, -1.132, 8.245], [-1.491, -10.618, 8.245], [-1.49, -7.482, 8.363], [-1.49, -2.739, 8.363], [-1.49, -12.225, 8.363], [-2.788, -8.188, 9.05], [-2.788, -3.445, 9.05], [-2.788, -12.931, 9.05], [-0.193, -8.188, 9.05], [-0.193, -3.444, 9.05], [-0.193, -12.931, 9.05], [-4.467, -7.156, 9.618], [-4.467, -2.413, 9.618], [-4.467, -11.899, 9.618], [-1.495, -4.777, 10.239], [-1.495, -0.05, 10.223], [-1.494, -9.529, 10.218], [-3.178, -5.809, 10.757], [-3.178, -1.081, 10.753], [-3.179, -10.556, 10.731], [-5.767, -5.809, 10.757], [-5.766, -1.081, 10.752], [-5.765, -10.556, 10.73], [-4.473, -5.101, 11.464], [-4.473, -0.365, 11.452], [-4.473, -9.847, 11.436], [-4.471, -8.236, 11.509], [-4.471, -3.491, 11.534], [-4.471, -12.984, 11.5], [-1.494, -8.393, 11.905], [-1.494, -3.658, 11.955], [-1.494, -13.151, 11.907], [-0.034, -7.109, 12.474], [-0.032, -2.358, 12.497], [-0.034, -11.853, 12.448], [-2.954, -7.109, 12.473], [-2.956, -2.357, 12.497], [-2.953, -11.852, 12.448], [-4.472, -5.85, 12.958], [-4.473, -1.088, 12.958], [-4.472, -10.6, 12.925], [-1.495, -5.979, 13.306], [-1.495, -1.216, 13.301], [-1.495, -10.721, 13.246], [-1.494, -9.135, 13.405], [-1.494, -4.39, 13.459], [-1.494, -13.851, 13.428], [-2.847, -8.499, 14.068], [-2.852, -3.748, 14.123], [-2.846, -13.191, 14.074], [-0.142, -8.498, 14.069], [-0.137, -3.748, 14.123], [-0.144, -13.19, 14.076], [-4.473, -9.435, 14.457], [-4.473, -4.734, 14.545], [-4.474, -14.113, 14.488], [-5.968, -17.637, 16.737], [-5.964, -14.824, 16.81], [-5.962, -11.957, 16.727], [-5.975, -9.117, 16.816], [-5.938, -20.492, 16.746], [-8.917, -17.634, 16.732], [-8.936, -14.822, 16.808], [-8.936, -11.955, 16.724], [-8.916, -9.115, 16.813], [-8.961, -20.492, 16.744], [-7.452, -19.081, 18.797], [-7.452, -16.252, 18.84], [-7.451, -13.382, 18.822], [-7.453, -10.554, 18.827], [-7.45, -7.678, 18.833], [-4.473, -19.074, 18.813], [-4.473, -16.26, 18.822], [-4.473, -13.384, 18.83], [-4.474, -10.557, 18.802], [-4.472, -7.694, 18.842], [-5.967, -17.66, 20.912], [-5.967, -14.814, 20.912], [-5.967, -11.968, 20.912], [-5.967, -9.123, 20.912], [-5.967, -20.506, 20.912], [-8.945, -17.66, 20.912], [-8.945, -14.814, 20.912], [-8.945, -11.968, 20.912], [-8.945, -9.123, 20.912], [-8.945, -20.506, 20.912], [-7.456, -19.083, 22.962], [-7.456, -16.237, 22.962], [-7.456, -13.392, 22.962], [-7.456, -10.546, 22.962], [-7.456, -7.7, 22.962], [-4.478, -19.083, 22.962], [-4.478, -16.237, 22.962], [-4.478, -13.392, 22.962], [-4.478, -10.546, 22.962], [-4.478, -7.7, 22.962]]}, "structure_relaxed_by_DFT": {"cell_angstrom": [[-5.956, 0.0, 0.0], [0.0, -14.23, 0.0], [0.0, 0.0, 28.462]], "elements": ["Mg", "Mg", "Mg", "O", "O", "O", "O", "O", "O", "Si", "Si", "Si", "O", "O", "O", "O", "O", "O", "Mg", "Mg", "Mg", "Mg", "Mg", "Mg", "O", "O", "O", "O", "O", "O", "Si", "Si", "Si", "O", "O", "O", "O", "O", "O", "Mg", "Mg", "Mg", "Mg", "Mg", "Mg", "O", "O", "O", "O", "O", "O", "Si", "Si", "Si", "O", "O", "O", "O", "O", "O", "Mg", "Mg", "Mg", "Mg", "Mg", "Mg", "O", "O", "O", "O", "O", "O", "Si", "Si", "Si", "O", "O", "O", "O", "O", "O", "Mg", "Mg", "Mg", "Au", "Au", "Au", "Au", "Au", "Au", "Au", "Au", "Au", "Au", "Au", "Au", "Au", "Au", "Au", "Au", "Au", "Au", "Au", "Au", "Au", "Au", "Au", "Au", "Au", "Au", "Au", "Au", "Au", "Au", "Au", "Au", "Au", "Au", "Au", "Au", "Au", "Au", "Au", "Au"], "positions_angstrom": [[-1.492, -6.914, 5.5], [-1.492, -2.17, 5.5], [-1.492, -11.657, 5.5], [-3.137, -6.077, 5.678], [-3.137, -1.334, 5.678], [-3.137, -10.82, 5.678], [-5.801, -6.078, 5.678], [-5.801, -1.334, 5.678], [-5.801, -10.821, 5.678], [-4.469, -6.73, 6.356], [-4.469, -1.987, 6.356], [-4.469, -11.473, 6.356], [-4.469, -8.321, 6.511], [-4.469, -3.578, 6.511], [-4.469, -13.064, 6.511], [-1.491, -8.232, 6.859], [-1.491, -3.488, 6.859], [-1.491, -12.975, 6.859], [-5.908, -9.463, 7.341], [-5.908, -4.72, 7.341], [-5.908, -14.206, 7.341], [-3.03, -9.463, 7.342], [-3.03, -4.72, 7.342], [-3.03, -14.206, 7.342], [-4.469, -6.024, 7.875], [-4.469, -1.28, 7.875], [-4.469, -10.767, 7.875], [-1.491, -5.875, 8.245], [-1.491, -1.132, 8.245], [-1.491, -10.618, 8.245], [-1.49, -7.482, 8.363], [-1.49, -2.739, 8.363], [-1.49, -12.225, 8.363], [-2.788, -8.188, 9.05], [-2.788, -3.445, 9.05], [-2.788, -12.931, 9.05], [-0.193, -8.188, 9.05], [-0.193, -3.444, 9.05], [-0.193, -12.931, 9.05], [-4.467, -7.156, 9.618], [-4.467, -2.413, 9.618], [-4.467, -11.899, 9.618], [-1.491, -4.778, 10.202], [-1.491, -0.048, 10.192], [-1.491, -9.527, 10.182], [-3.17, -5.807, 10.773], [-3.17, -1.08, 10.772], [-3.17, -10.556, 10.741], [-5.77, -5.807, 10.773], [-5.77, -1.08, 10.772], [-5.768, -10.556, 10.741], [-4.47, -5.104, 11.467], [-4.47, -0.368, 11.455], [-4.47, -9.852, 11.432], [-4.47, -8.243, 11.532], [-4.47, -3.495, 11.565], [-4.469, -12.987, 11.522], [-1.492, -8.405, 11.926], [-1.492, -3.663, 11.978], [-1.492, -13.165, 11.929], [-0.037, -7.11, 12.454], [-0.034, -2.349, 12.487], [-0.038, -11.85, 12.424], [-2.948, -7.11, 12.454], [-2.95, -2.349, 12.487], [-2.946, -11.85, 12.426], [-4.47, -5.866, 12.958], [-4.47, -1.089, 12.967], [-4.47, -10.613, 12.922], [-1.493, -5.987, 13.327], [-1.492, -1.216, 13.343], [-1.492, -10.731, 13.264], [-1.493, -9.144, 13.42], [-1.493, -4.397, 13.47], [-1.492, -13.848, 13.451], [-2.837, -8.504, 14.099], [-2.848, -3.754, 14.148], [-2.836, -13.173, 14.106], [-0.149, -8.503, 14.099], [-0.139, -3.754, 14.15], [-0.149, -13.172, 14.107], [-4.471, -9.441, 14.416], [-4.471, -4.758, 14.518], [-4.47, -14.1, 14.461], [-5.983, -17.628, 16.6], [-5.959, -14.823, 16.727], [-5.96, -11.955, 16.542], [-5.989, -9.114, 16.688], [-5.937, -20.492, 16.663], [-8.924, -17.628, 16.603], [-8.948, -14.824, 16.729], [-8.944, -11.955, 16.543], [-8.916, -9.115, 16.69], [-8.971, -20.493, 16.664], [-7.454, -19.079, 18.646], [-7.453, -16.257, 18.679], [-7.453, -13.369, 18.654], [-7.452, -10.573, 18.644], [-7.453, -7.687, 18.678], [-4.476, -19.068, 18.654], [-4.476, -16.268, 18.669], [-4.476, -13.366, 18.666], [-4.475, -10.567, 18.615], [-4.476, -7.709, 18.686], [-5.964, -17.666, 20.689], [-5.964, -14.82, 20.689], [-5.964, -11.974, 20.689], [-5.964, -9.129, 20.689], [-5.964, -20.512, 20.689], [-8.942, -17.666, 20.689], [-8.942, -14.82, 20.689], [-8.942, -11.974, 20.689], [-8.942, -9.129, 20.689], [-8.942, -20.512, 20.689], [-7.453, -19.089, 22.739], [-7.453, -16.243, 22.739], [-7.453, -13.398, 22.739], [-7.453, -10.552, 22.739], [-7.453, -7.706, 22.739], [-4.475, -19.089, 22.739], [-4.475, -16.243, 22.739], [-4.475, -13.398, 22.739], [-4.475, -10.552, 22.739], [-4.475, -7.706, 22.739]]}, "notes_on_the_results": {"warnings": ["The ceramic's top, from which the height is taken, is at its highest Mg, and 0.22 Å above the bare face's. Of the atoms in its outer 1 Å, 3 of 3 Mg have risen by 0.12 to 0.22 Å. The rest have kept their heights within 0.1 Å."]}, "run_times": ["search of a film's placings with PET-MAD (124 atoms): 76 s on 16 vCPUs (AMD EPYC).", "r²SCAN+rVV10 relaxation of a slab, 5 runs (40 to 124 atoms): 35 to 310 s each on 16 vCPUs (AMD EPYC, Intel Xeon).", "r²SCAN+rVV10 levels of a slab (124 atoms): 77 s on 16 vCPUs (AMD EPYC)."]}